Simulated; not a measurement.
{"formula": "LaY2Rh2", "space_group": "Cmcm", "property": "electric field gradients and quadrupole couplings", "method": {"name": "r²SCAN", "program": "dft", "known_error": "In our tests on 74 crystals, 83 quadrupole couplings of various elements lay typically 10% from the measured ones, and within 25% four times in five, though small ones can be far off."}, "notes": ["The gradients are for atoms at rest. Vzz is the tensor's principal value of largest size. A coupling is the size of eQVzz/h, for the isotope's tabulated quadrupole moment Q (Stone, IAEA, INDC(NDS)-0833, 2021). A site's number counts its element's sites in the structure's order."], "caution": "Some of these results are doubtful; see the notes after them.", "structure": {"cell": {"a": 3.864, "b": 13.215, "c": 9.978}, "sites": [["La", "4c", 0, 0.0961, 0.25], ["Y", "8f", 0, 0.355, 0.0699], ["Rh", "4a", 0, 0, 0], ["Rh", "4c", 0, 0.7555, 0.25]], "relaxed_in": "r²SCAN", "starting_structure": "a calculated one from the Alexandria database"}, "values": {"sites": {"La": {"Vzz_1e21_V_per_m2": -5.48, "asymmetry": 0.22, "Vzz_axis": "along b", "isotope": "139La", "quadrupole_coupling_size_MHz": 27.3, "highest_NQR_line_MHz": 5.82}, "Y": {"Vzz_1e21_V_per_m2": 6.49, "asymmetry": 0.01}, "Rh1": {"Vzz_1e21_V_per_m2": 4.62, "asymmetry": 0.48}, "Rh2": {"Vzz_1e21_V_per_m2": -9.64, "asymmetry": 0.6}}}, "ground_state": {"method": "r²SCAN", "program": "dft", "energy_above_hull_meV_per_atom": 64, "magnetic_order": "none"}, "notes_on_the_results": {"notes": ["At Y, Rh1 and Rh2, a coarser mesh of k-points may change the gradient by up to a quarter, or by 0.04 × 10²¹ V/m² where it is small."]}, "run_times": {"this_property": ["r²SCAN single point with electric field gradients, 2 runs (10 atoms): 10 s (800 k-points) and 20 s (1,800 k-points) on 16 vCPUs (AMD EPYC)."]}}